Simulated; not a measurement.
{"formula": "MnRh4", "space_group": "I4/m", "property": "Bader charges", "method": {"name": "r²SCAN, with Bader's analysis of the density", "program": "our DFT code", "known_error": "In our tests on over 100 crystals, our DFT code's and VASP's mean charges of an element differed by 0.01 e in the median, and by about 0.3 e at most, in perchlorates, where our DFT code's match a calculation with all the electrons."}, "notes": ["A Bader charge is not an oxidation state: in a salt it's usually smaller, and in an alloy it also counts how the atoms share the space.", "Our own script averages the atoms' charges, and gives any maximum of the density on a bond between two like atoms of a non-metal or metalloid to those atoms.", "Electrons between the atoms, as in an electride, count as an atom's unless the density has a maximum there.", "The remaining notes are on the crystal's structure and ground state.", "r²SCAN can give a metal moments that are too large, or that the real one lacks, and can choose the wrong order."], "values": {"mean_charges_e": {"Mn": 0.88, "Rh": -0.22}, "mean_basin_volumes_Å3": {"Mn": 9.9, "Rh": 14.7}}, "structure": {"cell": {"a": 6.003, "c": 3.81}, "sites": [["Mn", "2a", 0, 0, 0], ["Rh", "8h", 0.1987, 0.3976, 0]], "relaxed_in": "r²SCAN", "starting_structure": "a calculated one from the Alexandria database"}, "ground_state": {"method": "r²SCAN", "program": "our DFT code", "energy_above_hull_meV_per_atom": 13, "magnetic_order": "antiferromagnetic"}, "run_times": {"this_property": ["Our DFT code, r²SCAN single point with Bader charges (10 atoms, 576 k-points, spin-polarised): 40 s on 16 vCPUs (AMD EPYC)."]}}